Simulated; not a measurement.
{"series": "Core levels after adsorption of SiMe3(NHSiMe3) on monoclinic HfO₂(-111)", "what_changes": "how the surface is ended", "about": "These values are gathered from the members' own records, and the series may have further members that aren't given here. A pair of members is compared in the methods that have both. The methods disagree on it if two put it in opposite orders, each by more than any stated margin, and it's otherwise too close to tell if one is within that margin. Signs are counted likewise. A percentage is null where the mean size is within the margin. Agreement between methods doesn't show that they're right.", "quantities": [{"quantity": "Si 2p3/2 binding energy from the clean face's vacuum level, in eV", "methods_and_checks": ["Plane-wave PAW DFT in VASP 6.6.1, as the difference of total energies with and without a core hole, corrected on a surface for the hole's periodic images. Each functional takes the same structure, which r²SCAN+rVV10 in our DFT code relaxed, mostly from a learned potential's proposal. Each element's binding energies are tied to one measured line, so the functionals' agreement on their size shows little, and it's their changes between members that test them. The runs have a frozen core, and on our test molecules r²SCAN's 2p shifts of Al, Si, P and S were on average 6 to 7% larger than all-electron PySCF's, by up to 0.6 eV, and some metals' were off by as large a share or more. A small shift whose initial- and final-state parts nearly cancel can be off by a larger one. A member with unlike atoms of an element gives the sort that its note names. Unless the quantity names an element, that atom can be of another element from one member to the next, as the one that binds comes first. Outside metals each face has its own zero, its vacuum level, so a change of binding energy between faces includes that of their potentials, and spectra wouldn't show it as it stands. Members can differ in their site and coverage, and their own records have the known errors."], "members": [{"member": "bare monoclinic HfO₂(-111)", "note": "2p3/2 of Si in SiMe3(NHSiMe3), bonded to N and 3 C; its sort is unchecked against measurements", "r²SCAN": 106.38, "HSE06": 106.42, "PBEsol": 106.32}, {"member": "hydroxylated monoclinic HfO₂(-111), with 2.3 terminal OH and 2.3 bridging OH per nm²", "note": "2p3/2 of Si in SiMe3(NHSiMe3), bonded to N and 3 C; its sort is unchecked against measurements", "r²SCAN": 105.85, "HSE06": 105.88, "PBEsol": 105.79}], "agreement": {"margin": 0.1, "all methods": {"on_each_member's_sign": {"agree": 2, "disagree": 0}, "on_each_pair's_order": {"agree": 1, "disagree": 0}}, "HSE06 against r²SCAN": {"on_each_member's_sign": {"agree": 2, "disagree": 0}, "on_each_pair's_order": {"agree": 1, "disagree": 0}, "mean_difference": 0.035, "mean_absolute_difference_as_percent_of_the_mean_size": 0.0, "mean_absolute_difference_in_changes_between_members_as_percent_of_their_mean_size": 1.9}, "PBEsol against r²SCAN": {"on_each_member's_sign": {"agree": 2, "disagree": 0}, "on_each_pair's_order": {"agree": 1, "disagree": 0}, "mean_difference": -0.06, "mean_absolute_difference_as_percent_of_the_mean_size": 0.1, "mean_absolute_difference_in_changes_between_members_as_percent_of_their_mean_size": 0.0}}}, {"quantity": "shift from free SiMe3(NHSiMe3)'s Si bonded to N and 3 C, in eV", "methods_and_checks": ["Plane-wave PAW DFT in VASP 6.6.1, as the difference of total energies with and without a core hole, corrected on a surface for the hole's periodic images. Each functional takes the same structure, which r²SCAN+rVV10 in our DFT code relaxed, mostly from a learned potential's proposal. Each element's binding energies are tied to one measured line, so the functionals' agreement on their size shows little, and it's their changes between members that test them. The runs have a frozen core, and on our test molecules r²SCAN's 2p shifts of Al, Si, P and S were on average 6 to 7% larger than all-electron PySCF's, by up to 0.6 eV, and some metals' were off by as large a share or more. A small shift whose initial- and final-state parts nearly cancel can be off by a larger one. A member with unlike atoms of an element gives the sort that its note names. Unless the quantity names an element, that atom can be of another element from one member to the next, as the one that binds comes first. Outside metals each face has its own zero, its vacuum level, so a change of binding energy between faces includes that of their potentials, and spectra wouldn't show it as it stands. Members can differ in their site and coverage, and their own records have the known errors."], "members": [{"member": "bare monoclinic HfO₂(-111)", "note": "2p3/2 of Si in SiMe3(NHSiMe3), bonded to N and 3 C; counted from free SiMe3(NHSiMe3)'s Si bonded to N and 3 C; its sort is unchecked against measurements", "r²SCAN": 0.49, "HSE06": 0.51, "PBEsol": 0.44}, {"member": "hydroxylated monoclinic HfO₂(-111), with 2.3 terminal OH and 2.3 bridging OH per nm²", "note": "2p3/2 of Si in SiMe3(NHSiMe3), bonded to N and 3 C; counted from free SiMe3(NHSiMe3)'s Si bonded to N and 3 C; its sort is unchecked against measurements", "r²SCAN": -0.05, "HSE06": -0.03, "PBEsol": -0.09}], "agreement": {"margin": 0.1, "all methods": {"on_each_member's_sign": {"agree": 1, "disagree": 0, "too_close_to_tell": 1}, "on_each_pair's_order": {"agree": 1, "disagree": 0}}, "HSE06 against r²SCAN": {"on_each_member's_sign": {"agree": 1, "disagree": 0, "too_close_to_tell": 1}, "on_each_pair's_order": {"agree": 1, "disagree": 0}, "mean_difference": 0.02, "mean_absolute_difference_as_percent_of_the_mean_size": 7.4, "mean_absolute_difference_in_changes_between_members_as_percent_of_their_mean_size": 0.0}, "PBEsol against r²SCAN": {"on_each_member's_sign": {"agree": 1, "disagree": 0, "too_close_to_tell": 1}, "on_each_pair's_order": {"agree": 1, "disagree": 0}, "mean_difference": -0.045, "mean_absolute_difference_as_percent_of_the_mean_size": 16.7, "mean_absolute_difference_in_changes_between_members_as_percent_of_their_mean_size": 1.9}}}, {"quantity": "N 1s binding energy from the clean face's vacuum level, in eV", "methods_and_checks": ["Plane-wave PAW DFT in VASP 6.6.1, as the difference of total energies with and without a core hole, corrected on a surface for the hole's periodic images. Each functional takes the same structure, which r²SCAN+rVV10 in our DFT code relaxed, mostly from a learned potential's proposal. Each element's binding energies are tied to one measured line, so the functionals' agreement on their size shows little, and it's their changes between members that test them. The runs have a frozen core, and on our test molecules r²SCAN's 2p shifts of Al, Si, P and S were on average 6 to 7% larger than all-electron PySCF's, by up to 0.6 eV, and some metals' were off by as large a share or more. A small shift whose initial- and final-state parts nearly cancel can be off by a larger one. A member with unlike atoms of an element gives the sort that its note names. Unless the quantity names an element, that atom can be of another element from one member to the next, as the one that binds comes first. Outside metals each face has its own zero, its vacuum level, so a change of binding energy between faces includes that of their potentials, and spectra wouldn't show it as it stands. Members can differ in their site and coverage, and their own records have the known errors."], "members": [{"member": "bare monoclinic HfO₂(-111)", "note": "1s of N in SiMe3(NHSiMe3), bonded to H and 2 Si, and to Hf of the surface; its sort is unchecked against measurements", "r²SCAN": 403.73, "HSE06": 403.77, "PBEsol": 403.76}, {"member": "hydroxylated monoclinic HfO₂(-111), with 2.3 terminal OH and 2.3 bridging OH per nm²", "note": "1s of N in SiMe3(NHSiMe3), bonded to H and 2 Si, and to Hf of the surface; its sort is unchecked against measurements", "r²SCAN": 403.21, "HSE06": 403.26, "PBEsol": 403.25}], "agreement": {"margin": 0.1, "all methods": {"on_each_member's_sign": {"agree": 2, "disagree": 0}, "on_each_pair's_order": {"agree": 1, "disagree": 0}}, "HSE06 against r²SCAN": {"on_each_member's_sign": {"agree": 2, "disagree": 0}, "on_each_pair's_order": {"agree": 1, "disagree": 0}, "mean_difference": 0.045, "mean_absolute_difference_as_percent_of_the_mean_size": 0.0, "mean_absolute_difference_in_changes_between_members_as_percent_of_their_mean_size": 1.9}, "PBEsol against r²SCAN": {"on_each_member's_sign": {"agree": 2, "disagree": 0}, "on_each_pair's_order": {"agree": 1, "disagree": 0}, "mean_difference": 0.035, "mean_absolute_difference_as_percent_of_the_mean_size": 0.0, "mean_absolute_difference_in_changes_between_members_as_percent_of_their_mean_size": 1.9}}}, {"quantity": "shift from free SiMe3(NHSiMe3)'s N bonded to H and 2 Si, in eV", "methods_and_checks": ["Plane-wave PAW DFT in VASP 6.6.1, as the difference of total energies with and without a core hole, corrected on a surface for the hole's periodic images. Each functional takes the same structure, which r²SCAN+rVV10 in our DFT code relaxed, mostly from a learned potential's proposal. Each element's binding energies are tied to one measured line, so the functionals' agreement on their size shows little, and it's their changes between members that test them. The runs have a frozen core, and on our test molecules r²SCAN's 2p shifts of Al, Si, P and S were on average 6 to 7% larger than all-electron PySCF's, by up to 0.6 eV, and some metals' were off by as large a share or more. A small shift whose initial- and final-state parts nearly cancel can be off by a larger one. A member with unlike atoms of an element gives the sort that its note names. Unless the quantity names an element, that atom can be of another element from one member to the next, as the one that binds comes first. Outside metals each face has its own zero, its vacuum level, so a change of binding energy between faces includes that of their potentials, and spectra wouldn't show it as it stands. Members can differ in their site and coverage, and their own records have the known errors."], "members": [{"member": "bare monoclinic HfO₂(-111)", "note": "1s of N in SiMe3(NHSiMe3), bonded to H and 2 Si, and to Hf of the surface; counted from free SiMe3(NHSiMe3)'s N bonded to H and 2 Si; its sort is unchecked against measurements", "r²SCAN": 0.62, "HSE06": 0.66, "PBEsol": 0.57}, {"member": "hydroxylated monoclinic HfO₂(-111), with 2.3 terminal OH and 2.3 bridging OH per nm²", "note": "1s of N in SiMe3(NHSiMe3), bonded to H and 2 Si, and to Hf of the surface; counted from free SiMe3(NHSiMe3)'s N bonded to H and 2 Si; its sort is unchecked against measurements", "r²SCAN": 0.1, "HSE06": 0.15, "PBEsol": 0.06}], "agreement": {"margin": 0.1, "all methods": {"on_each_member's_sign": {"agree": 1, "disagree": 0, "too_close_to_tell": 1}, "on_each_pair's_order": {"agree": 1, "disagree": 0}}, "HSE06 against r²SCAN": {"on_each_member's_sign": {"agree": 1, "disagree": 0, "too_close_to_tell": 1}, "on_each_pair's_order": {"agree": 1, "disagree": 0}, "mean_difference": 0.045, "mean_absolute_difference_as_percent_of_the_mean_size": 12.5, "mean_absolute_difference_in_changes_between_members_as_percent_of_their_mean_size": 1.9}, "PBEsol against r²SCAN": {"on_each_member's_sign": {"agree": 1, "disagree": 0, "too_close_to_tell": 1}, "on_each_pair's_order": {"agree": 1, "disagree": 0}, "mean_difference": -0.045, "mean_absolute_difference_as_percent_of_the_mean_size": 12.5, "mean_absolute_difference_in_changes_between_members_as_percent_of_their_mean_size": 1.9}}}, {"quantity": "C 1s binding energy from the clean face's vacuum level, in eV", "methods_and_checks": ["Plane-wave PAW DFT in VASP 6.6.1, as the difference of total energies with and without a core hole, corrected on a surface for the hole's periodic images. Each functional takes the same structure, which r²SCAN+rVV10 in our DFT code relaxed, mostly from a learned potential's proposal. Each element's binding energies are tied to one measured line, so the functionals' agreement on their size shows little, and it's their changes between members that test them. The runs have a frozen core, and on our test molecules r²SCAN's 2p shifts of Al, Si, P and S were on average 6 to 7% larger than all-electron PySCF's, by up to 0.6 eV, and some metals' were off by as large a share or more. A small shift whose initial- and final-state parts nearly cancel can be off by a larger one. A member with unlike atoms of an element gives the sort that its note names. Unless the quantity names an element, that atom can be of another element from one member to the next, as the one that binds comes first. Outside metals each face has its own zero, its vacuum level, so a change of binding energy between faces includes that of their potentials, and spectra wouldn't show it as it stands. Members can differ in their site and coverage, and their own records have the known errors."], "members": [{"member": "bare monoclinic HfO₂(-111)", "note": "1s of C in SiMe3(NHSiMe3), bonded to 3 H and Si; its sort is unchecked against measurements", "r²SCAN": 289.87, "HSE06": 289.9, "PBEsol": 289.88}, {"member": "hydroxylated monoclinic HfO₂(-111), with 2.3 terminal OH and 2.3 bridging OH per nm²", "note": "1s of C in SiMe3(NHSiMe3), bonded to 3 H and Si; its sort is unchecked against measurements", "r²SCAN": 289.29, "HSE06": 289.33, "PBEsol": 289.31}], "agreement": {"margin": 0.1, "all methods": {"on_each_member's_sign": {"agree": 2, "disagree": 0}, "on_each_pair's_order": {"agree": 1, "disagree": 0}}, "HSE06 against r²SCAN": {"on_each_member's_sign": {"agree": 2, "disagree": 0}, "on_each_pair's_order": {"agree": 1, "disagree": 0}, "mean_difference": 0.035, "mean_absolute_difference_as_percent_of_the_mean_size": 0.0, "mean_absolute_difference_in_changes_between_members_as_percent_of_their_mean_size": 1.7}, "PBEsol against r²SCAN": {"on_each_member's_sign": {"agree": 2, "disagree": 0}, "on_each_pair's_order": {"agree": 1, "disagree": 0}, "mean_difference": 0.015, "mean_absolute_difference_as_percent_of_the_mean_size": 0.0, "mean_absolute_difference_in_changes_between_members_as_percent_of_their_mean_size": 1.7}}}, {"quantity": "shift from free SiMe3(NHSiMe3)'s C bonded to 3 H and Si, in eV", "methods_and_checks": ["Plane-wave PAW DFT in VASP 6.6.1, as the difference of total energies with and without a core hole, corrected on a surface for the hole's periodic images. Each functional takes the same structure, which r²SCAN+rVV10 in our DFT code relaxed, mostly from a learned potential's proposal. Each element's binding energies are tied to one measured line, so the functionals' agreement on their size shows little, and it's their changes between members that test them. The runs have a frozen core, and on our test molecules r²SCAN's 2p shifts of Al, Si, P and S were on average 6 to 7% larger than all-electron PySCF's, by up to 0.6 eV, and some metals' were off by as large a share or more. A small shift whose initial- and final-state parts nearly cancel can be off by a larger one. A member with unlike atoms of an element gives the sort that its note names. Unless the quantity names an element, that atom can be of another element from one member to the next, as the one that binds comes first. Outside metals each face has its own zero, its vacuum level, so a change of binding energy between faces includes that of their potentials, and spectra wouldn't show it as it stands. Members can differ in their site and coverage, and their own records have the known errors."], "members": [{"member": "bare monoclinic HfO₂(-111)", "note": "1s of C in SiMe3(NHSiMe3), bonded to 3 H and Si; counted from free SiMe3(NHSiMe3)'s C bonded to 3 H and Si; its sort is unchecked against measurements", "r²SCAN": 0.28, "HSE06": 0.29, "PBEsol": 0.24}, {"member": "hydroxylated monoclinic HfO₂(-111), with 2.3 terminal OH and 2.3 bridging OH per nm²", "note": "1s of C in SiMe3(NHSiMe3), bonded to 3 H and Si; counted from free SiMe3(NHSiMe3)'s C bonded to 3 H and Si; its sort is unchecked against measurements", "r²SCAN": -0.3, "HSE06": -0.28, "PBEsol": -0.33}], "agreement": {"margin": 0.1, "all methods": {"on_each_member's_sign": {"agree": 2, "disagree": 0}, "on_each_pair's_order": {"agree": 1, "disagree": 0}}, "HSE06 against r²SCAN": {"on_each_member's_sign": {"agree": 2, "disagree": 0}, "on_each_pair's_order": {"agree": 1, "disagree": 0}, "mean_difference": 0.015, "mean_absolute_difference_as_percent_of_the_mean_size": 5.2, "mean_absolute_difference_in_changes_between_members_as_percent_of_their_mean_size": 1.7}, "PBEsol against r²SCAN": {"on_each_member's_sign": {"agree": 2, "disagree": 0}, "on_each_pair's_order": {"agree": 1, "disagree": 0}, "mean_difference": -0.035, "mean_absolute_difference_as_percent_of_the_mean_size": 12.1, "mean_absolute_difference_in_changes_between_members_as_percent_of_their_mean_size": 1.7}}}, {"quantity": "shift from the substrate's own line, of a surface atom that the species has changed, in eV", "methods_and_checks": ["Plane-wave PAW DFT in VASP 6.6.1, as the difference of total energies with and without a core hole, corrected on a surface for the hole's periodic images. Each functional takes the same structure, which r²SCAN+rVV10 in our DFT code relaxed, mostly from a learned potential's proposal. Each element's binding energies are tied to one measured line, so the functionals' agreement on their size shows little, and it's their changes between members that test them. The runs have a frozen core, and on our test molecules r²SCAN's 2p shifts of Al, Si, P and S were on average 6 to 7% larger than all-electron PySCF's, by up to 0.6 eV, and some metals' were off by as large a share or more. A small shift whose initial- and final-state parts nearly cancel can be off by a larger one. A member with unlike atoms of an element gives the sort that its note names. Unless the quantity names an element, that atom can be of another element from one member to the next, as the one that binds comes first. Outside metals each face has its own zero, its vacuum level, so a change of binding energy between faces includes that of their potentials, and spectra wouldn't show it as it stands. Members can differ in their site and coverage, and their own records have the known errors."], "members": [{"member": "bare monoclinic HfO₂(-111)", "note": "4f7/2 of surface Hf bonded to 6 O, and to N of the species; its sort is unchecked against measurements", "r²SCAN": 0.17, "HSE06": 0.19, "PBEsol": 0.14}, {"member": "hydroxylated monoclinic HfO₂(-111), with 2.3 terminal OH and 2.3 bridging OH per nm²", "note": "4f7/2 of surface Hf bonded to 6 O, and to N of the species; its sort is unchecked against measurements", "r²SCAN": 0.14, "HSE06": 0.15, "PBEsol": 0.12}], "agreement": {"margin": 0.1, "all methods": {"on_each_member's_sign": {"agree": 2, "disagree": 0}, "on_each_pair's_order": {"agree": 0, "disagree": 0, "too_close_to_tell": 1}}, "HSE06 against r²SCAN": {"on_each_member's_sign": {"agree": 2, "disagree": 0}, "on_each_pair's_order": {"agree": 0, "disagree": 0, "too_close_to_tell": 1}, "mean_difference": 0.015, "mean_absolute_difference_as_percent_of_the_mean_size": 9.7, "mean_absolute_difference_in_changes_between_members_as_percent_of_their_mean_size": null}, "PBEsol against r²SCAN": {"on_each_member's_sign": {"agree": 2, "disagree": 0}, "on_each_pair's_order": {"agree": 0, "disagree": 0, "too_close_to_tell": 1}, "mean_difference": -0.025, "mean_absolute_difference_as_percent_of_the_mean_size": 16.1, "mean_absolute_difference_in_changes_between_members_as_percent_of_their_mean_size": null}}}]}